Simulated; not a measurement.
{"formula": "Ba2Ca2Sb2S", "space_group": "I4/mmm", "property": "phonon spectrum", "method": {"name": "harmonic phonons by finite displacements in r²SCAN+rVV10", "program": "Our DFT code for the forces and phonopy 4.13 for the interpolation, with our own scripts for the force constants and sums", "known_error": "In our tests of r²SCAN, 11 of 136 crystals with a measured structure had an imaginary mode, and in 7 crystals whose lowest mode was at 20i to 73i cm⁻¹, VASP's lay within 9 cm⁻¹ of it."}, "notes": ["The force constants are from frozen waves at 4 distinct wavevectors, on a superlattice that is at least 10 Å across.", "The LO–TO splitting is from Born charges and ε∞ found by perturbation theory in our DFT code with r²SCAN.", "The optical frequencies at Γ are without the shift of the longitudinal modes.", "The zone's boundary is listed only where a wave doubles the cell.", "The dispersion's lines are in the reciprocal axes of the conventional cell, and run from Γ up to the wave that doubles the primitive cell. A point with * is interpolated, which is least sure for the lowest branches, and can make a real mode imaginary. At ζ = 0 the longitudinal modes have their shift for that direction.", "A negative frequency is an imaginary one.", "Wavevectors q are in the reciprocal axes of the conventional cell.", "The values leave out spin–orbit coupling.", "The remaining notes are on the crystal's structure and ground state.", "Without spin–orbit coupling, a narrow gap in r²SCAN+rVV10 of a compound of Sb, Te, Hg or Tl can be too wide as well as too narrow.", "With spin–orbit coupling a gap in r²SCAN+rVV10 is usually too narrow, so it needn't be nearer the real one than the gap without."], "caution": "Some of these results are doubtful; see the notes after them.", "values": {"has_imaginary_modes": true, "most_imaginary_frequency_cm-1": -46, "most_imaginary_at": "q = (1/2, 1/2, 0)", "highest_frequency_cm-1": 406, "optical_frequencies_at_gamma_cm-1": [53, 53, 56, 56, 71, 71, 92, 92, 93, 98, 102, 106, 144, 144, 155, 194, 394, 394], "highest_longitudinal_frequency_at_gamma_cm-1": 406, "frequencies_at_zone_boundary_cm-1": {"q = (1/2, 1/2, 0)": [-46, 31, 47, 57, 66, 70, 76, 78, 80, 82, 84, 94, 105, 105, 107, 178, 194, 273, 321, 322, 339], "q = (0, 0, 1)": [30, 30, 38, 38, 65, 65, 67, 67, 70, 76, 89, 92, 92, 93, 134, 145, 145, 162, 217, 395, 395], "q = (1/2, 0, 1/2)": [47, 49, 51, 57, 67, 68, 74, 74, 80, 92, 95, 105, 107, 108, 126, 129, 135, 193, 309, 326, 395]}, "dispersion_cm-1": {"(ζ, 0, 0)": {"ζ = 0": [0, 0, 0, 53, 56, 56, 64, 71, 71, 92, 93, 98, 102, 106, 123, 144, 155, 158, 194, 394, 406], "ζ = 1/4*": [33, 34, 52, 55, 56, 60, 69, 73, 77, 96, 97, 99, 100, 104, 135, 138, 146, 193, 211, 386, 395], "ζ = 1/2*": [45, 49, 51, 62, 65, 67, 68, 79, 85, 89, 93, 107, 107, 108, 128, 129, 134, 193, 309, 326, 395], "ζ = 3/4*": [35, 43, 46, 62, 64, 67, 71, 71, 78, 82, 84, 97, 102, 104, 132, 139, 149, 200, 211, 382, 395], "ζ = 1": [30, 30, 38, 38, 65, 65, 67, 67, 70, 76, 89, 92, 92, 93, 134, 145, 145, 162, 217, 395, 395]}, "(ζ, ζ, 0)": {"ζ = 0": [0, 0, 0, 53, 56, 56, 64, 71, 71, 92, 93, 98, 102, 106, 123, 144, 155, 158, 194, 394, 406], "ζ = 1/8*": [24, 31, 40, 55, 56, 57, 70, 71, 75, 88, 97, 97, 101, 104, 134, 150, 156, 172, 193, 388, 403], "ζ = 1/4*": [43, 44, 50, 55, 57, 59, 73, 73, 74, 86, 95, 96, 103, 104, 134, 154, 193, 196, 221, 369, 391], "ζ = 3/8*": [-26, 36, 49, 57, 60, 67, 75, 76, 78, 83, 89, 94, 105, 106, 115, 171, 193, 244, 280, 342, 368], "ζ = 1/2": [-46, 31, 47, 57, 66, 70, 76, 78, 80, 82, 84, 94, 105, 105, 107, 178, 194, 273, 321, 322, 339]}, "(0, 0, ζ)": {"ζ = 0": [0, 0, 0, 53, 53, 56, 56, 71, 71, 92, 92, 93, 102, 106, 122, 144, 144, 161, 219, 394, 394], "ζ = 1/4*": [9, 9, 20, 50, 50, 58, 58, 71, 71, 92, 92, 93, 100, 103, 125, 144, 144, 162, 219, 394, 394], "ζ = 1/2*": [18, 18, 40, 46, 46, 61, 61, 70, 70, 92, 92, 93, 94, 96, 130, 144, 144, 162, 218, 395, 395], "ζ = 3/4*": [26, 26, 41, 41, 57, 64, 64, 68, 68, 86, 91, 92, 92, 93, 133, 145, 145, 162, 217, 395, 395], "ζ = 1": [30, 30, 38, 38, 65, 65, 67, 67, 70, 76, 89, 92, 92, 93, 134, 145, 145, 162, 217, 395, 395]}}, "density_of_states": {"bin_width_cm-1": 25, "percent_of_modes": [1, 11, 25, 21, 10, 8, 4, 6, 2, 1, 1, 1, 1, 2, 2, 5, 0], "percent_imaginary": 0.6}, "mean_frequency_cm-1": null, "zero_point_energy_meV_per_atom": null, "vibrational_entropy_J_per_K_mol_atoms": null, "isochoric_heat_capacity_J_per_K_mol_atoms": null}, "structure": {"cell": {"a": 5.221, "c": 17.949}, "sites": [["Ba", "4e", 0, 0, 0.1742], ["Ca", "4c", 0, 0.5, 0], ["Sb", "4e", 0, 0, 0.3738], ["S", "2a", 0, 0, 0]], "relaxed_in": "r²SCAN+rVV10", "starting_structure": "a calculated one from the Alexandria database"}, "ground_state": {"method": "r²SCAN+rVV10", "program": "our DFT code", "energy_above_hull_meV_per_atom": 0, "magnetic_order": "none"}, "notes_on_the_results": {"notes": ["There are imaginary modes at 1 of the 4 wavevectors that were calculated. The lowest calculated mode is 46i cm⁻¹ at q = (1/2, 1/2, 0). It has 100% of its kinetic energy on Ca, and moves the atoms mostly perpendicular to c. Ca moves furthest. So the crystal would distort at 0 K, unless zero-point motion prevents it. Heat can make such a structure stable, which harmonic phonons can't show.", "The sums over the modes don't count as values, since they need every mode to be real. With every imaginary mode, which is 0.6% of all, taken as a real one of the same size, the sums over the zone give a mean frequency of 127 cm⁻¹, a zero-point energy of 23.6 meV per atom, and at 298 K an entropy of 43.6 and a heat capacity of 23.8 J/(K·mol of atoms)."]}, "run_times": {"this_property": ["Our DFT code, r²SCAN+rVV10 single point (7 atoms, 256 k-points): 18 s on 4 vCPUs (AMD EPYC).", "Our DFT code, r²SCAN+rVV10 single point, 24 runs: from 15 s (7 atoms, 256 k-points) to 32 s (14 atoms, 128 k-points) on 16 vCPUs (AMD EPYC), summing to 9.5 min.", "Our DFT code, r²SCAN DFPT permittivity and Born charges with their ground state (7 atoms, 100 k-points, 600-point k-mesh for the density and further k-points of its own for the field's response): 31 s on 16 vCPUs (AMD EPYC).", "phonopy, phonon spectrum and thermal properties from given force constants (7 atoms): 2 s on 4 vCPUs (AMD EPYC).", "phonopy, phonon density of states from given force constants (7 atoms): 2 s on 4 vCPUs (AMD EPYC).", "phonopy, phonon dispersion from given force constants (7 atoms): 1 s on 4 vCPUs (AMD EPYC).", "Together these used 2.7 vCPU-hours."]}}